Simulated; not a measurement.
{"formula": "Ta3B2", "space_group": "P4/mbm", "property": "vacancy", "of": {"defect": "Ta vacancy", "site": ["Ta", "2a", 0, 0, 0], "charge": 0}, "method": {"name": "r²SCAN supercell, relaxed in a fixed cell", "program": "dft", "known_error": "In 25 pure metals the vacancy's energy was 0.3 eV from the measured one on average and up to 1.1 eV off; no alloy or metallic compound was checked, and of magnetic compounds only two oxides, whose O vacancies were 0.3 and 0.9 eV too high."}, "notes": ["It is in a supercell of 60 atoms that repeats every 9.3 Å.", "In the compound the chemical potential of Ta is at most its element's, and wherever it is lower, the vacancy costs less by as much.", "An element's sites are numbered in the order in which the structure lists them.", "The values leave out spin–orbit coupling."], "values": {"formation_energy_with_its_atom_put_in_its_element_eV": 3.57, "the_same_with_no_atom_moved_eV": 3.85, "element_as": "bcc Ta (space group Im-3m)", "change_of_net_moment_muB": 0.0}, "structure": {"cell": {"a": 6.183, "c": 3.289}, "sites": [["Ta", "2a", 0, 0, 0], ["Ta", "4h", 0.177, 0.677, 0.5], ["B", "4g", 0.3915, 0.8915, 0]], "relaxed_in": "r²SCAN", "starting_structure": "a calculated one from the Materials Project"}, "ground_state": {"method": "r²SCAN", "program": "dft", "energy_above_hull_meV_per_atom": 0, "magnetic_order": "none"}, "notes_on_the_results": {"notes": ["Of the sites that DFT relaxed, the cheapest is Ta1.", "Relaxing moves the nearest atoms: 4 B by 0.05 Å outwards on average; 8 Ta by 0.06 Å inwards on average.", "A learned potential (PET-OMat) gave DFT its first guess, and found no other low minimum by pushing the atoms around this vacancy. A further site was relaxed only with that potential, which puts Ta2 higher, though it can misrank them."]}, "run_times": {"this_property": ["The learned potential PET-OMat, relaxations of a supercell with a vacancy (59 atoms, 2 defect positions): 31 s on 16 vCPUs (AMD EPYC).", "r²SCAN relaxation in a fixed cell, 2 runs (24 k-points): 2.1 min (59 atoms, 3 steps) and 2.8 min (60 atoms, 4 steps) on 16 vCPUs (Intel Xeon).", "r²SCAN single point, 5 runs: from 16 s (59 atoms, 24 k-points) to 2.1 min (59 atoms, 180 k-points) on 16 vCPUs (AMD EPYC), summing to 4.7 min.", "r²SCAN single point (10 atoms, 144 k-points): 5 s on 4 vCPUs (AMD EPYC).", "Together these used 2.7 vCPU-hours.", "Its runs, timed or not, include those on the perfect crystal, but not any shared ones behind its element's energy."]}}